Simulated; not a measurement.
{"formula": "Cs4TeClF", "space_group": "P2_1/m", "property": "Bader charges", "method": {"name": "r²SCAN+rVV10, with Bader's analysis of the density", "program": "our DFT code", "known_error": "In our tests on over 100 crystals, our DFT code's and VASP's mean charges of an element differed by 0.01 e in the median, and by about 0.3 e at most, in perchlorates, where our DFT code's match a calculation with all the electrons."}, "notes": ["Sites are numbered by element in the order of the structure's list, and are given only where an element's atoms differ by 0.05 e or more.", "A Bader charge is not an oxidation state: in a salt it's usually smaller, and in an alloy it also counts how the atoms share the space.", "Our own script averages the atoms' charges, and gives any maximum of the density on a bond between two like atoms of a non-metal or metalloid to those atoms.", "The values leave out spin–orbit coupling.", "The remaining notes are on the crystal's structure and ground state.", "The gap in r²SCAN+rVV10 is typically 20 to 30% too narrow, by our tests.", "With spin–orbit coupling a gap in r²SCAN+rVV10 is usually too narrow, so it needn't be nearer the real one than the gap without."], "structure": {"cell": {"a": 6.667, "b": 7.996, "c": 10.726, "beta": 100.77}, "sites": [["Cs", "2e", 0.1627, 0.25, 0.0584], ["Cs", "2e", 0.7755, 0.25, 0.6103], ["Cs", "4f", 0.3207, 0.5097, 0.731], ["Te", "2e", 0.2126, 0.25, 0.4117], ["Cl", "2e", 0.6433, 0.25, 0.9712], ["F", "2e", 0.1051, 0.25, 0.8028]], "relaxed_in": "r²SCAN+rVV10", "starting_structure": "a calculated one from the Alexandria database"}, "values": {"mean_charges_e": {"Cs": 0.8, "Te": -1.46, "Cl": -0.86, "F": -0.88}, "charges_of_unlike_sites_e": {"Cs1": 0.83, "Cs2": 0.77, "Cs3": 0.8}, "mean_basin_volumes_Å3": {"Cs": 39.3, "Te": 62.7, "Cl": 41.0, "F": 17.9}}, "ground_state": {"method": "r²SCAN+rVV10", "program": "our DFT code", "energy_above_hull_meV_per_atom": 90, "magnetic_order": "none"}, "run_times": {"this_property": ["Our DFT code, r²SCAN+rVV10 single point with Bader charges (14 atoms, 80 k-points): 20 s on 16 vCPUs (Intel Xeon)."]}}